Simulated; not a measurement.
{"formula": "Mg2NiCu", "space_group": "P4/mmm", "property": "magnetic ground state among collinear orders", "method": {"name": "r²SCAN", "program": "dft", "known_error": "On metals of V to Ni other than oxides and halides in our tests, it told rightly whether a magnet has a net moment or is an antiferromagnet in 82 of 96, made strong magnets' net moments 14% too large on average, and gave moments to 13 of 22 that have no magnetic order. Its competing phases and elements may have used any of our builds. Put on one zero, their energies agreed within 0.13 meV per atom in nine of ten, but about one magnetic run in fifty ended in another state."}, "notes": ["The moments are spins alone, and a site's is that within a sphere whose radius is about 0.4 of its atom's shortest bond.", "Plain r²SCAN's moments in the antiferromagnetic metals that we tested were about right where the measured ones are large, but 1 to 2 μB too high where those are about 2 μB or less. Plain r²SCAN also gives moments, small or large, to many metals that have no magnetic order."], "caution": "Some of these results are doubtful; see the notes after them.", "values": {"magnetic_order": "antiferromagnetic", "kind_of_order_is_decided_in_this_method": false, "net_moment_μB_per_formula_unit": 0.0, "site_moments_μB": {"Ni": [0.3, -0.3]}, "list_of_orders": [{"order": "parallel spins", "energy_meV_per_magnetic_atom": 0}, {"order": "the ground state's order (spins opposed in all of the Ni–Ni pairs at 6.22 Å)", "energy_meV_per_magnetic_atom": 0.6}, {"order": "no moments", "energy_meV_per_magnetic_atom": 6.0}]}, "structure": {"cell": {"a": 3.043, "c": 6.247}, "sites": [["Mg", "2g", 0, 0, 0.2409], ["Ni", "1c", 0.5, 0.5, 0], ["Cu", "1d", 0.5, 0.5, 0.5]], "relaxed_in": "r²SCAN", "starting_structure": "a calculated one from the Alexandria database"}, "ground_state": {"method": "r²SCAN", "program": "dft", "energy_above_hull_meV_per_atom": 61}, "notes_on_the_results": {"notes": ["By their coarse meshes of k-points, the list's energies can be several meV off.", "The crystal's relaxation began in space group Pmmm with 4 atoms in the primitive cell, and ended within 0.03 Å of the higher symmetry of space group P4/mmm.", "The magnetic order is undecided, since the lowest states are too close to rank with confidence. The values are for one of them. Spins are parallel out to 6.09 Å, and opposed in all of the Ni–Ni pairs at 6.25 Å and in none at 6.80 Å. The spins form alternating (001) layers, 6.2 Å apart. DFT often gives a metal weak moments that the real one lacks, so this one's may not be real.", "This is the lowest state found from seven collinear starts. The list's distances and energies, per Ni, are from rougher runs with fewer k-points, on the structure relaxed from parallel spins. With the two compared states relaxed and with the full k-points, this state lies 2.0 meV per Ni below parallel spins."]}}